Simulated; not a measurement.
{"formula": "CsMgAs", "space_group": "P4/nmm", "property": "band gap's change with temperature", "method": {"name": "the non-adiabatic theory of Allen, Heine and Cardona, with r²SCAN's electrons and harmonic phonons from displaced atoms in a supercell", "program": "VASP 6.6.1, with our DFT code for the Born charges, the electronic permittivity and the expansion's effect on the gap; UPET 0.3.1 for the learned potentials; phonopy 4.13.0 to test the phonons; and our own scripts for the force constants, the longest polar waves, Fröhlich's estimate and the expansion", "known_error": "In our tests on tetrahedral group IV, III–V and II–VI semiconductors, 12 slopes near 300 K were typically 12% off measurement, mostly too gentle, and 15 zero-point shifts 40% off (most against the values in Miglio et al., arXiv:2011.12765), mostly too large in size, but other crystals may err far more: in LiH the method missed nearly all of the gap's measured fall from 0 to 300 K."}, "notes": ["Each shift, and each change of the cell, is from the static crystal, whose atoms are at rest. A band edge's shift is positive upward in energy. The edges' wave vectors are the ground state's, and a real or warm crystal may order its valleys otherwise. Excitons, spin–orbit coupling and the phonons' anharmonicity are left out.", "The thermal expansion is by the quasi-harmonic approximation to first order, in the learned potential PET-OMAD, on a structure that the potential relaxed and DFT didn't. Its strains are put on the cell that is given, and DFT gives their effect on the gap.", "The phonons were calculated in one supercell, of 96 atoms and with one wave vector for its electrons, and interpolated to a mesh of 22×22×12, with a correction for longer polar waves.", "A broadening of the levels by 20 meV leaves the polar phonons' part of the slope unsure by about 20%, and usually too steep.", "The vibrations are calculated without rVV10, in the cell that was relaxed with it.", "Fröhlich's binding, αħω, is what the field of the polar phonons alone would give a carrier at its band edge, and is only for comparison. Its mass is the square of the mean of √m over directions and over the edge's bands, a polar phonon's energy from the edge.", "The remaining notes are on the crystal's structure and ground state.", "The gap in r²SCAN+rVV10 is typically 20 to 30% too narrow, by our tests."], "caution": "Some of these results are doubtful; see the notes after them.", "values": {"slope_at_300_K_meV_per_K": null, "zero_point_shift_meV": null, "shift_at_300_K_meV": null, "change_from_0_to_300_K_meV": null, "band_gap_at_300_K_in_r²SCAN+rVV10_eV": null, "by_vibrations_at_a_fixed_lattice": {"slope_at_300_K_meV_per_K": -0.25, "zero_point_shift_meV": -73, "shift_at_300_K_meV": -118}, "valence_edge_at_a_fixed_lattice": {"at": "Z", "slope_at_300_K_meV_per_K": 0.22, "zero_point_shift_meV": 49, "shift_at_300_K_meV": 92}, "conduction_edge_at_a_fixed_lattice": {"at": "Γ", "slope_at_300_K_meV_per_K": -0.03, "zero_point_shift_meV": -23, "shift_at_300_K_meV": -26}, "frohlich_coupling": {"hole": 1.8, "electron": 1.2}, "frohlich_binding_meV": {"hole": 38, "electron": 25}, "frohlich_mass_m_e": {"hole": 1.1, "electron": 0.46}, "mean_electronic_permittivity": 6.3, "mean_static_permittivity": 10.8, "mean_polar_phonon_meV": 22, "mean_phonon_meV": 18, "rms_displacement_along_one_axis_pm": {"Mg": {"0 K": 5.9, "300 K": 10.7}, "As": {"0 K": 4.4, "300 K": 10.1}, "Cs": {"0 K": 4.7, "300 K": 13.4}}}, "structure": {"origin_choice": 2, "cell": {"a": 4.615, "c": 8.511}, "sites": [["Cs", "2c", 0.25, 0.25, 0.3605], ["Mg", "2a", 0.75, 0.25, 0], ["As", "2c", 0.25, 0.25, 0.8309]], "relaxed_in": "r²SCAN+rVV10", "starting_structure": "a calculated one, made by putting other elements into a structure from the Materials Project or the Crystallography Open Database and relaxing it with the learned potential PET-OMat"}, "ground_state": {"method": "r²SCAN+rVV10", "program": "our DFT code", "energy_above_hull_meV_per_atom": 0, "band_gap_eV": 1.46, "magnetic_order": "none"}, "notes_on_the_results": {"notes": ["The expansion changes the volume by +0.41% at 0 K and +0.96% at 300 K, by which temperature it has changed a by +1.13% and c by −1.29%.", "That would move the gap by −4 meV at 0 K and −41 meV at 300 K, with a slope of −0.158 meV/K.", "A second learned potential, PET-MAD, gives its own expansion, likewise of a structure that it relaxed, which moves the gap by +9 meV at 0 K and +53 meV at 300 K, with a slope of +0.151 meV/K.", "The two potentials differ too much for either to be trusted.", "With that expansion the gap's shifts at 0 and 300 K would be −77 and −160 meV, with a slope of −0.409 meV/K. Those totals are too unsure to be among the values, and the shifts at a fixed lattice aren't those of a real crystal.", "Halving that mesh moves the shifts at 0 and 300 K by 11 and 1 meV, and the slope by 0.06 meV/K.", "In VASP's runs for the vibrations, the gap between the wave vectors of the ground state's edges is 1.51 eV before any shift.", "The remaining notes are on the crystal's structure and ground state.", "The crystal's strongest bonds, judged by their lengths, formed layers before its relaxation, and now form a three-dimensional network."]}, "run_times": {"this_property": ["Our DFT code, r²SCAN single point (6 atoms, 96 k-points): 7 s on 4 vCPUs (Intel Xeon).", "Our DFT code, r²SCAN DFPT permittivity and Born charges with their ground state (6 atoms, 96 k-points, further k-points of its own for the field's response): 71 s on 4 vCPUs (Intel Xeon).", "The learned potential PET-OMAD, relaxation, and quasi-harmonic phonons in supercells (6-atom unit cell): 40 s on 4 vCPUs (AMD EPYC).", "Our DFT code, r²SCAN+rVV10 single point, 7 runs (6 atoms, 192 k-points): 8 to 10 s each on 4 vCPUs (Intel Xeon), summing to 65 s.", "Our DFT code, r²SCAN+rVV10 single point with band energies, 9 runs (6 atoms, 75 k-points): from 6 s (bands at 10 k-points) to 10 s (bands at 35 k-points) on 4 vCPUs (Intel Xeon), summing to 75 s.", "The learned potential PET-MAD, relaxation, and quasi-harmonic phonons in supercells (6-atom unit cell): 51 s on 4 vCPUs (AMD EPYC)."]}}